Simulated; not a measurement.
{"formula": "ScZrFe2Si2C", "space_group": "Cm", "property": "plasma frequency and Fermi velocity", "method": {"name": "r²SCAN", "program": "The DFT code and BoltzTraP2 26.3.1", "known_error": "In our tests on 28 metals, its plasma frequencies missed the measured ones by 13% in the median and were mostly too high, most of all in the magnets Fe and FeSn, at 1.7 and 2.6 times the measured."}, "notes": ["BoltzTraP2 interpolated the bands from 596 irreducible k-points. The sums over the Fermi surface are at 300 K, without spin–orbit coupling, averaged over magnetic domains. The plasma frequency is Drude's, unscreened. All electrons are taken to have one mean free path λ, which isn't calculated. Correlations that make electrons heavier are left out.", "These are the figures of the magnetic order that is given, and can change much with that order.", "The remaining notes are on the crystal's structure and ground state.", "r²SCAN puts the magnetic metals Cr, Fe and Co too low in energy beside many of their compounds, so one that has been made can seem unstable, most of all where that element is among its competing phases."], "caution": "The crystal's structure or ground state is in some doubt; see the notes after the results.", "structure": {"cell": {"a": 10.129, "b": 3.729, "c": 6.425, "beta": 128.12}, "sites": [["Sc", "2a", 0, 0, 0], ["Zr", "2a", 0.1222, 0, 0.5823], ["Fe", "2a", 0.3555, 0, 0.1907], ["Fe", "2a", 0.7652, 0, 0.3881], ["Si", "2a", 0.4089, 0, 0.5967], ["Si", "2a", 0.7126, 0, 0.9837], ["C", "2a", 0.5609, 0, 0.2915]], "relaxed_in": "r²SCAN", "starting_structure": "a calculated one from the Open Quantum Materials Database"}, "values": {"plasma_frequency_eV": 1.81, "rms_fermi_velocity_1e5_m_per_s": 2.09, "resistivity_times_mean_free_path_1e-16_ohm_m2": 33.5, "lowest_plasma_frequency_eV": 1.43, "highest_plasma_frequency_eV": 2.14, "resistivity_times_mean_free_path_along_best_axis_1e-16_ohm_m2": 24.6, "resistivity_times_mean_free_path_along_worst_axis_1e-16_ohm_m2": 50.0}, "ground_state": {"method": "r²SCAN", "program": "dft", "energy_above_hull_meV_per_atom": 87, "magnetic_order": "antiferromagnetic"}, "notes_on_the_results": {"notes": ["The plasma frequency is 2.14 eV at 11° from the normal to the bc plane, 1.78 along b and 1.43 at 11° from c, with a root mean square of 1.81. On their own k-mesh, these sums have 0.39 states per eV and atom at the Fermi level.", "The resistivity times λ is 24.6 × 10⁻¹⁶ Ω m² at 12° from the normal to the bc plane, 34.6 along b and 50.0 at 12° from c, with a harmonic mean of 33.5.", "The remaining notes are on the crystal's structure and ground state.", "DFT often gives a metal weak moments that the real one lacks, so this one's may not be real."]}, "run_times": {"this_property": ["r²SCAN single point with band energies, 3 runs (14 atoms, 576 k-points, spin-polarised): from 92 s (bands at 212 k-points) to 2.4 min (bands at 596 k-points) on 16 vCPUs (AMD EPYC), summing to 6.0 min.", "BoltzTraP2, band interpolation and Boltzmann transport, 2 runs (14 atoms, 12 bands): 4 s (212 irreducible k-points) and 5 s (596 irreducible k-points) on 4 vCPUs (AMD EPYC).", "Together these used 97 vCPU-minutes."]}}